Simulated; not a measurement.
{"fragment": "BCl", "formula": "BCl", "face": "Cu(111)", "about": "Part of a network of reactions for the thermal atomic layer deposition of Cu on itself. The slab was cut from the crystal at rev-vdW-DF2's lattice (a = 3.608 Å), and is 6.2 Å thick, with its lowest 50% of atoms held. In rev-vdW-DF2's tests of this slab with Cl, CO and an adatom, a finer k-mesh than the energies' moved an energy of adsorption by up to 0.02 eV (1.4%), a wider cell (where the site was the same) by 0.03 eV (2.2%), and more held layers by 0.04 eV (3.0%), where the percentages are of those energies' mean size.", "method": "Plane-wave PAW DFT. rev-vdW-DF2 made the structures and vibrations, from starts that learned potentials proposed, and r²SCAN+rVV10, optB88-vdW and RPBE are single points on those structures. optB88-vdW is close kin to rev-vdW-DF2, so their agreement shows little, and RPBE has no dispersion, so it binds large fragments too weakly. A star marks what is adsorbed. Each fragment is alone in its cell on a clean face, where a film that grows is crowded and rough. Energies are electronic, with no zero-point energy unless they say so. The slab is Cu64, with its lowest 32 atoms held, in a cell of 0.90 nm² by 22.5 Å, with a dipole correction. Its k-mesh is 2×2 shifted for structures and 4×4 shifted for energies, which are extrapolated from a Gaussian smearing of 0.2 eV. Each energy had a search for lower electronic states. rev-vdW-DF2's also tested for a magnet, and the other methods have spin only where it found one. Free molecules and solids were relaxed in rev-vdW-DF2 too, in cells and meshes of their own, and each method has one cutoff for them and the slab. Atoms count as bonded within 1.22 times the sum of their covalent radii plus 0.1 Å, and hollows of different stacking aren't told apart. Wavenumbers are with the slab held still, so by the reduced mass the stretch of a bond to one of its atoms is too low, by up to about half where that atom is much the lighter.", "search": "The learned potential PET-MAD relaxed 40 starts, which were made by docking it at random sites. It then tried 16 changes to the lowest. Another learned potential relaxed 48 more starts. DFT relaxed 2 of the proposed structures.", "known_errors": ["Against 9 binding energies of H, O and small molecules on Ru, Rh and Ir, derived from measurements, the mean absolute error was 0.33 eV (29% of the mean size) in rev-vdW-DF2, 0.49 (43%) in r²SCAN+rVV10, 0.33 (29%) in optB88-vdW and 0.29 (25%) in RPBE. In rev-vdW-DF2, all of them were too strong. RPBE's error is mostly that of NH₃ and two alkanes, which it binds too weakly or not at all. In rev-vdW-DF2, 7 differences between them of over 0.2 eV (0.61 on average) were 25% off, and 100% had the right sign. So rev-vdW-DF2 missed our pass mark (0.2 eV and 25%, with differences under 50% off and 85% right in sign). Trends between faces are barely tested. No measured case had a halogen, a precursor or a large ligand, or was on Mo or a compound.", "A random 75 early fragments were searched again, about three times as hard and from another seed. In rev-vdW-DF2 that found a state over 0.1 eV lower (3% of a mean formation energy) in 6 of them, by at most 0.8 eV. The larger ones among them had had about 50 to 65 starts on PET-MAD, where later ones have 112."], "formation_energy_eV": {"reaction": "BH3(g) + HCl(g) → BCl* + 2 H2(g)", "rev-vdW-DF2": -1.28, "r²SCAN+rVV10": -1.4, "optB88-vdW": -1.21, "RPBE": -0.83, "range": "0.57 eV, 48% of their mean size (0.19 eV without RPBE)", "signs": "agree"}, "in_rev-vdW-DF2": {"bonded": "B to 3 Cu", "bonds_to_the_slab_Å": {"B1–Cu(s)": [2.03, 2.03, 2.04]}, "own_bonds_Å": {"B1–Cl2": 1.72}, "bader_charge_e": -0.06, "bader_charges_e": {"B1": 0.62, "Cl2": -0.68}, "work_function_eV": {"clean": 5.02, "with_it": 4.97}, "d_band_centre_of_the_bonded_atoms_when_clean_eV": -2.44, "largest_move_of_a_slab_atom_Å": 0.06, "wavenumbers_cm-1": "66 66 230 278 292 913", "poses_and_their_eV_above_it_on_the_structures_mesh": [["B to 3 Cu", 0.0], ["B to 3 Cu", 0.02]], "structure_Å": "B1 0.00 0.00 1.44; Cl2 -0.02 0.01 3.16; Cu(s) -0.02 -1.48 0.04; Cu(s) -1.30 0.75 0.06; Cu(s) 1.27 0.76 0.04"}, "run_times": ["a search for a fragment's poses with the learned potential PET-MAD (66 atoms): 125 s on 16 vCPUs (Intel Xeon).", "relaxations with a learned potential, and not DFT (66 atoms): 5 s on one shared H100.", "rev-vdW-DF2 relaxation of a slab, 3 runs (64 to 66 atoms): 33 to 81 s each on 16 vCPUs (AMD EPYC, Intel Xeon).", "rev-vdW-DF2 single point on a slab, with a search for lower electronic states, 3 runs (64 to 66 atoms): 61 to 469 s each on 16 vCPUs (AMD EPYC, Intel Xeon).", "r²SCAN+rVV10 single point on a slab, with a search for lower electronic states, 2 runs (64 to 66 atoms): 151 to 156 s each on 16 vCPUs (AMD EPYC).", "optB88-vdW single point on a slab, with a search for lower electronic states, 2 runs (64 to 66 atoms): 51 to 135 s each on 16 vCPUs (AMD EPYC, Intel Xeon).", "RPBE single point on a slab, with a search for lower electronic states, 2 runs (64 to 66 atoms): 42 to 56 s each on 16 vCPUs (AMD EPYC).", "rev-vdW-DF2 force constants of an adsorbate by finite differences in the DFT code (66 atoms): 251 s on 16 vCPUs (Intel Xeon)."]}